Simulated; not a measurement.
{"formula": "CsLuP2Se7", "space_group": "C2", "property": "Bader charges", "method": {"name": "r²SCAN+rVV10, with Bader's analysis of the density", "program": "our DFT code", "known_error": "In our tests on over 100 crystals, our DFT code's and VASP's mean charges of an element differed by 0.01 e in the median, and by about 0.3 e at most, in perchlorates, where our DFT code's match a calculation with all the electrons."}, "notes": ["Sites are numbered by element in the order of the structure's list, and are given only where an element's atoms differ by 0.05 e or more.", "A Bader charge is not an oxidation state: in a salt it's usually smaller, and in an alloy it also counts how the atoms share the space.", "Our own script averages the atoms' charges, and gives any maximum of the density on a bond between two like atoms of a non-metal or metalloid to those atoms.", "The remaining notes are on the crystal's structure and ground state.", "The gap in r²SCAN+rVV10 is typically 20 to 30% too narrow, by our tests."], "structure": {"cell": {"a": 9.312, "b": 10.425, "c": 6.866, "beta": 99.34}, "sites": [["Cs", "2a", 0, 0, 0], ["Lu", "2b", 0, 0.6098, 0.5], ["P", "4c", 0.1936, 0.2554, 0.5938], ["Se", "2b", 0, 0.1181, 0.5], ["Se", "4c", 0.1253, 0.4173, 0.7579], ["Se", "4c", 0.1626, 0.6366, 0.1956], ["Se", "4c", 0.2088, 0.789, 0.6693]], "relaxed_in": "r²SCAN+rVV10", "starting_structure": "a calculated one from the Open Quantum Materials Database"}, "values": {"mean_charges_e": {"Cs": 0.84, "Lu": 1.9, "P": 0.53, "Se": -0.54}, "charges_of_unlike_sites_e": {"Se1": -0.28, "Se2": -0.6, "Se3": -0.59, "Se4": -0.58}, "mean_basin_volumes_Å3": {"Cs": 39.4, "Lu": 14.8, "P": 14.9, "Se": 34.9}}, "ground_state": {"method": "r²SCAN+rVV10", "program": "our DFT code", "energy_above_hull_meV_per_atom": 0, "magnetic_order": "none"}, "run_times": {"this_property": ["Our DFT code, r²SCAN+rVV10 single point with Bader charges (11 atoms, 120 k-points): 25 s on 16 vCPUs (Intel Xeon)."]}}